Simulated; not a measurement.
{"formula": "LiSmS2", "space_group": "R-3m", "property": "relaxed structure and formation energy", "method": {"name": "r²SCAN", "program": "our DFT code", "known_error": "On compounds of trivalent lanthanides with 4f in the core in our tests, it missed measured volumes by 1.5% and five formation enthalpies by 0.1 eV per atom on average. Its competing phases and elements may have used any of our builds. Put on one zero, their energies agreed within 0.13 meV per atom in nine of ten, but about one magnetic run in fifty ended in another state."}, "notes": ["A learned potential took the relaxation's first steps, and DFT finished it. No distortion of lower symmetry was looked for, except any that an order of spins or orbitals brings, so the crystal may be unstable against one.", "The hull is built from a list of measured and predicted phases of these elements, in the same method. Most of those were relaxed by a learned potential and then loosely by DFT, which in a few left the potential's cell as it was.", "The formation energy is relative to bcc Li, rhombohedral Sm and orthorhombic S₈.", "The relaxed crystal is itself among the listed phases, one from the Materials Project.", "Sm is calculated as trivalent, with its 4f electrons held in the core, so their moment and levels are left out. Its PAW file is pslibrary's, regenerated with an added f projector that was set by agreement with VASP.", "Holding 4f in the core leaves false steps in formation energy from one lanthanide to the next. The energy above the hull mostly cancels these steps. A frozen 4f shell overstates the lanthanides' contraction. In our r²SCAN tests against measured cells, insulators' volumes were typically 2% too large with Pr or Nd and 1 to 2% too small with Dy to Tm, against 0.5% too large with Y, La or Lu. Sm's empty 4f level may really lie below the conduction band, and narrow the gap.", "The gap in r²SCAN is usually too narrow, unless a real 4f level lies inside it."], "structure": {"cell": {"a": 3.998, "c": 18.612}, "sites": [["Li", "3a", 0, 0, 0], ["Sm", "3b", 0, 0, 0.5], ["S", "6c", 0, 0, 0.2512]], "relaxed_in": "r²SCAN", "before_relaxation": {"source": "a calculated one from the Materials Project", "space_group": "R-3m", "cell": {"a": 3.999, "c": 18.515}, "sites": [["Li", "3a", 0, 0, 0], ["Sm", "3b", 0, 0, 0.5], ["S", "6c", 0, 0, 0.2516]]}}, "values": {"formation_energy_eV_per_atom": -2.078, "energy_above_hull_meV_per_atom": 0, "band_gap_eV": 2.17, "gap_is_direct": false, "least_direct_gap_eV": 3.07, "density_g_per_cm3": 4.28, "volume_Å3_per_atom": 21.47, "magnetic_order_without_4f_moments": "none", "dimensions_of_bonding": 3, "is_polar": false, "nearest_neighbours_Å": {"Li–S": 2.77, "Sm–S": 2.79}, "neighbours": {"Li": "6 S at 2.77 Å [LiS₆ octahedron]", "Sm": "6 S at 2.79 Å [SmS₆ octahedron]", "S": "3 Li at 2.77 Å and 3 Sm at 2.79 Å"}, "shortest_distances_of_other_pairs_Å": {"Li–Sm": 3.87, "Li–Li": 4.0, "Sm–Sm": 4.0}, "lowest_mixture_of_other_formulas": [{"formula": "Sm2S3", "space_group": "Pnma", "share_of_atoms": 0.625, "formation_energy_eV_per_atom": -2.403, "structure_is_from": "the Materials Project"}, {"formula": "Li2S", "space_group": "Fm-3m", "share_of_atoms": 0.375, "formation_energy_eV_per_atom": -1.511, "structure_is_from": "the Materials Project"}], "energy_above_that_mixture_meV_per_atom": -10}, "notes_on_the_results": {"notes": ["Through its 6 S, Li shares edges with 6 Li and 6 Sm, and corners with 6 Sm. Through its 6 S, Sm shares edges with 6 Li and 6 Sm, and corners with 6 Li.", "Only estimates put some other structures of this formula higher, so one may still be lower. They rest partly on a stored DFT result in VASP's r²SCAN, shifted by a fit to the scale of our DFT code's r²SCAN, and partly on a structure that a learned potential relaxed, and DFT didn't. The nearest are in space groups I4_1/amd and P4/mmm, and are estimated to lie about 5 and 70 meV per atom higher.", "No moments survive from a start with parallel spins.", "The band gap is indirect, from Γ to the zone-boundary point k = (0, 0.5, 1). The least direct gap lies at the zone-boundary point k = (0, 0.5, 1). Here k is in the reciprocal axes of the conventional cell."]}, "run_times": {"relaxation_and_ground_state": ["Our DFT code, r²SCAN single point, 2 runs (4 atoms): 8 s (108 k-points, spin-polarised) and 8 s (500 k-points) on 4 vCPUs (Intel Xeon Platinum 8488C).", "Our DFT code, r²SCAN relaxation (4 atoms, 108 k-points, 6 steps): 7 s on 4 vCPUs (Intel Xeon 6975P-C).", "Our DFT code, r²SCAN single point with band energies, 2 runs (4 atoms, 108 k-points): 2 s (bands at 16 k-points) and 3 s (bands at 88 k-points) on 4 vCPUs (AMD EPYC 9R45).", "Together these used 1.9 vCPU-minutes."]}}